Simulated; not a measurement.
{"formula": "YIr3Zn2", "space_group": "P6/mmm", "property": "orbital make-up of the electronic states", "method": {"name": "r²SCAN, with Löwdin's projections of the states", "program": "our DFT code", "known_error": "In our tests on 61 crystals, our DFT code and VASP agreed within 0.05 eV on a centre and 1 point on a share nine times in ten, but another choice of orbitals often changes a share by 10 to 60% of itself, and typically moves a centre by 0.1 eV, or by 0.3 for an early metal's d and 0.7 for a metal's p."}, "notes": ["Our DFT code projects the states on free atoms' orbitals, made orthogonal by Löwdin's method, and our own script averages over energy, so counts and shares are approximate.", "A shell's centre is the mean energy of the middle 80% of its filled states, over all its element's atoms, and its marks are the means around their 10% and 90% points. Its count includes its share of the bonds, so a formally empty shell has one too.", "In our tests against measurement (in arXiv:1505.05245 and arXiv:2007.11150), r²SCAN put the d states of Zn and Cd 1.6 to 3.2 eV too high.", "Energies are from the Fermi level, and states are counted down to −12 eV, or −17 for Y 4d and Zn 3d. A shell may have gaps between its marks, so its centre is a mean and needn't be a level. Weight in a distant band can pull a mark far out, and the centre too.", "Densities of states are of both spins, and are converged to about 5%, except beside narrow peaks and in dips. Those at the Fermi level are averaged over about 0.1 eV, so beside a steep edge they take in its tail.", "The rest of the states lies in shells that aren't named, such as most elements' outer s, or in no orbital, as between the atoms. Most metals' empty p shells aren't projected on, so their neighbours' counts and shares take in part of that weight.", "The d shell of Y is wide enough to take in part of the neighbours' states, so its weight in the filled states and at the Fermi level can be too high.", "These states are calculated without spin–orbit coupling, which would split Ir 5d."], "structure": {"cell": {"a": 5.391, "c": 3.999}, "sites": [["Y", "1a", 0, 0, 0], ["Ir", "3g", 0.5, 0, 0.5], ["Zn", "2c", "1/3", "2/3", 0]], "relaxed_in": "r²SCAN", "starting_structure": "a calculated one from the Alexandria database"}, "values": {"filled_shells": {"Y 4d": {"electrons_per_atom": 2.1, "centre_eV": -2.89, "lower_mark_eV": -6.4, "upper_mark_eV": -0.7}, "Ir 5d": {"electrons_per_atom": 8.2, "centre_eV": -2.66, "lower_mark_eV": -5.4, "upper_mark_eV": -0.5}, "Zn 3d": {"electrons_per_atom": 9.9, "centre_eV": -7.36, "lower_mark_eV": -7.7, "upper_mark_eV": -6.3}}, "states_at_the_fermi_level_per_eV_per_atom": 0.77, "mean_states_per_eV_per_atom_in_ranges_from_the_fermi_level": {"−1.5 to 0 eV": 0.91, "−0.3 to 0 eV": 1.07, "0 to 0.3 eV": 0.6, "0 to 1.5 eV": 0.46}, "shares_at_the_fermi_level_percent": {"Ir 5d": 73, "Y 4d": 10, "Zn 3d": 2, "the rest": 15}, "states_at_the_fermi_level_per_eV_per_atom_of_its_element": {"Y 4d": 0.44, "Ir 5d": 1.13, "Zn 3d": 0.051}}, "ground_state": {"method": "r²SCAN", "program": "our DFT code", "energy_above_hull_meV_per_atom": 126, "magnetic_order": "none"}, "notes_on_the_results": {"notes": ["Within 1.5 eV of the Fermi level the density of states, per eV and atom and averaged over about 0.1 eV, is highest (1.20) at −0.25 eV. Within 1.5 eV of the Fermi level it is lowest (0.28) at +0.85 eV."]}, "run_times": {"this_property": ["Our DFT code, r²SCAN single point with density of states (6 atoms, 576 k-points, 3,332-point k-mesh for the density of states): 54 s on 4 vCPUs (Intel Xeon)."]}}